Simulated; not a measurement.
{"formula": "WMn2B4", "space_group": "Immm", "property": "Bader charges", "method": {"name": "r²SCAN, with Bader's analysis of the density", "program": "our DFT code", "known_error": "In our tests on over 100 crystals, our DFT code's and VASP's mean charges of an element differed by 0.01 e in the median, and by about 0.3 e at most, in perchlorates, where our DFT code's match a calculation with all the electrons."}, "notes": ["Sites are numbered by element in the order of the structure's list, and are given only where an element's atoms differ by 0.05 e or more.", "A Bader charge is not an oxidation state: in a salt it's usually smaller, and in an alloy it also counts how the atoms share the space.", "Our own script averages the atoms' charges, and gives any maximum of the density on a bond between two like atoms of a non-metal or metalloid to those atoms.", "Electrons between the atoms, as in an electride, count as an atom's unless the density has a maximum there.", "The values leave out spin–orbit coupling.", "The remaining notes are on the crystal's structure and ground state.", "r²SCAN can give a metal moments that are too large, or that the real one lacks, and can choose the wrong order."], "structure": {"cell": {"a": 3.008, "b": 3.087, "c": 12.868}, "sites": [["W", "2a", 0, 0, 0], ["Mn", "4j", 0.5, 0, 0.1866], ["B", "4i", 0, 0, 0.4287], ["B", "4j", 0.5, 0, 0.3539]], "relaxed_in": "r²SCAN", "starting_structure": "a calculated one from the Materials Project"}, "values": {"mean_charges_e": {"W": 1.2, "Mn": 0.72, "B": -0.66}, "charges_of_unlike_sites_e": {"B1": -0.74, "B2": -0.57}, "mean_basin_volumes_Å3": {"W": 11.4, "Mn": 9.0, "B": 7.6}}, "ground_state": {"method": "r²SCAN", "program": "our DFT code", "energy_above_hull_meV_per_atom": 37, "magnetic_order": "ferromagnetic"}, "run_times": {"this_property": ["Our DFT code, r²SCAN single point with Bader charges (7 atoms, 1,536 k-points, spin-polarised): 21 s on 16 vCPUs (AMD EPYC)."]}}